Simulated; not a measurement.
{"title": "SiH₂Cl₂(g) → SiHCl₂* + H*, at the two atoms of one dimer (bare Si and bare Si) on Si(001)-2×1, strained by +1.5% in its plane", "sort": "dissociative adsorption", "process": "epitaxy on Si from the vapour, or its doping, pretreatment or contamination", "equation": "SiH₂Cl₂(g) → SiHCl₂* + H*", "surface": "Si(001)-2×1, strained by +1.5% in its plane: rows of dimers, eight to a cell. It is clean. The site is the two atoms of one dimer (Si and Si), which are bare. In the equation, * marks a group on the surface.", "molecules": ["dichlorosilane"], "series": [{"series": "dissociative adsorption, as the strain changes (reaction: SiH₂Cl₂(g) → SiHCl₂* + H*; crystal: Si; face: (001)-2×1; cover of the other sites: none; at the two atoms of one dimer (bare Si and bare Si))", "what_changes": "the strain", "here": "strained by +1.5% in its plane"}, {"series": "dissociative adsorption, as the reaction changes (crystal: Si; face: (001)-2×1; cover of the other sites: none; strain: strained by +1.5% in its plane; at the two atoms of one dimer (bare Si and bare Si))", "what_changes": "the reaction", "here": "SiH₂Cl₂(g) → SiHCl₂* + H*"}, {"series": "dissociative adsorption, as the crystal changes (reaction: SiH₂Cl₂(g) → SiHCl₂* + H*; face: (001)-2×1; cover of the other sites: none; site: the two atoms of one dimer; strain: strained by +1.5% in its plane)", "what_changes": "the crystal", "here": "Si, at the two atoms of one dimer (bare Si and bare Si)"}], "method": {"slab": "The slab has 7 atomic layers, and was built, before its strain, at the bulk's r²SCAN+rVV10 lattice constants. Its lowest two layers are held, as is the underside's ending of H. The top's reconstruction and cover were chosen, and weren't tested against others. For this record DFT relaxed all but the 64 held atoms of the slab's 144 (Si₁₁₂H₃₂), in a periodic cell of 15.61 by 15.61 Å at 90° (2.44 nm²) that is 25 Å high.", "dft": "Plane-wave PAW DFT in our DFT code, with a cutoff of 510 eV (around which the plane waves fade out), the single k-point (0.25, 0.25), Gaussian smearing of 0.02 eV and a dipole correction. Each gas is one molecule in a box, at the same cutoff. Structures were converged on r²SCAN+rVV10's own forces, to 0.03 eV/Å unless a doubt says otherwise, by our optimiser, in which a learned potential only chooses the next point. Each energy is then a single point with a search for lower electronic states, magnetic ones included. The values in HSE06-D3(BJ), rev-vdW-DF2 and RPBE are such single points on r²SCAN+rVV10's structures, and not those methods' own minima or saddles. RPBE has no dispersion term, so can put a state that dispersion binds, as it does a large adsorbed molecule, far too high. The values on a finer k-mesh are single points on the same structures. VASP 6.6.1 repeated r²SCAN+rVV10's single points, with its own PAW datasets and a cutoff of 600 eV.", "search": "Paths were searched with the potential PET-MAD (PET-MAD-S 1.6, learned from r²SCAN without spin), with D3(BJ) added. From 2 choices of reacting atoms it relaxed 201 poses with the bonds half made, tried to climb from 20 of them to saddles, and drove the bonds from 20 other starts, and found 16 paths, repeats included. Some of those tries were on this slab with its other bare atoms of group IV capped by H, since the potential can let them catch the fragments. A saddle from there was only a first guess on the bare slab. 4 of the lowest paths were then tried in DFT. The record gives one that runs downhill from the gas if there is one, and otherwise the lowest, preferring those without side reactions. Each saddle has a negative curvature in DFT, and was followed down on both sides. A lower path, or another reaction altogether, may exist. Any barrier between the gas and the path's start wasn't searched for in DFT.", "zero_point_terms": "They are harmonic, from the vibrations of 11 atoms at and around the reacting bonds, with all the others held. Each is for r²SCAN+rVV10's own states, and needn't suit a method whose value is between others.", "warnings": "The optimiser's points go through the program's interface for dynamics, which can warn of a trajectory's energy whenever the search jumps to an unrelated structure. A real change of electronic state at a given structure shows against its single point, and is then listed as a doubt."}, "known_errors": ["This sort of step missed our check against measurements. Against 3 measured activation energies of hydrides' and HCl's sticking on Si(001) and Ge(001), with zero-point terms added and the lowest of our mechanisms for each, r²SCAN+rVV10 was off by 0.33 eV on average (98% of their mean size), and too low in each. On the same structures the error was 0.26 eV (77%) in HSE06-D3(BJ), 0.21 eV (62%) in rev-vdW-DF2, 0.19 eV (57%) in RPBE. An apparent activation energy of sticking is only a rough measure of the saddle's energy from the gas.", "In 94 random steps of this kind, a second search with two to four times the tries found a path more than 0.1 eV lower, or one with no barrier, in 6, where barriers averaged 1.0 eV. Six slower ones hadn't ended, and neither search can find a mechanism that wasn't among its routes.", "On our structures, mostly of non-metals, VASP's single points repeated 133 of r²SCAN+rVV10's barriers to 0.008 eV on average (1% of their mean size), and 159 reaction energies to 0.012 eV (1%). A finer k-mesh moved such values by under 0.01 eV on average (under 1%), and by 0.17 eV at most.", "Energies are electronic ones, extrapolated to no smearing, with no zero-point, thermal or entropy terms and no spin–orbit coupling. They hold for this slab and coverage, and the slab's size wasn't varied for this case."], "doubts": ["Some of these results are doubtful; see the notes after them."], "reacting_bonds": {"site_and_mechanism": "SiHCl₂ goes to a surface Si atom and H to the other", "bonds_to_form": ["Si145–Si12", "H148–Si11"], "bonds_to_break": ["Si145–H148"]}, "outcome": "One saddle was found on the path.", "values": [{"quantity": "barrier", "definition": "The energy of the saddle less that of the adsorbed complex. The path itself starts 0.11 eV above the latter, and no barrier between those two was calculated.", "eV": {"r²SCAN+rVV10": 0.24, "HSE06-D3(BJ)": 0.29, "rev-vdW-DF2": 0.31, "RPBE": 0.06, "r²SCAN+rVV10 on a finer k-mesh": 0.24, "r²SCAN+rVV10 in VASP": 0.24}, "agreement": "The slab's 3 methods with dispersion span 0.07 eV, or 29% of r²SCAN+rVV10's value.", "zero_point_term_to_add_eV": {"r²SCAN+rVV10": 0.0}}, {"quantity": "saddle's energy from the gas", "definition": "The energy of the saddle less that of the reactants apart. It's negative where the saddle lies below the gas's level.", "eV": {"r²SCAN+rVV10": -0.27, "HSE06-D3(BJ)": -0.4, "rev-vdW-DF2": -0.19, "RPBE": 0.31, "r²SCAN+rVV10 on a finer k-mesh": -0.27, "r²SCAN+rVV10 in VASP": -0.28}, "agreement": "The slab's 3 methods with dispersion agree on the sign, and span 0.21 eV, or 78% of r²SCAN+rVV10's value. RPBE, without dispersion, has the opposite sign to r²SCAN+rVV10.", "zero_point_term_to_add_eV": {"r²SCAN+rVV10": -0.01}}, {"quantity": "reverse barrier", "definition": "The energy of the saddle less that of the path's end.", "eV": {"r²SCAN+rVV10": 2.15, "HSE06-D3(BJ)": 2.12, "rev-vdW-DF2": 2.01, "RPBE": 2.0, "r²SCAN+rVV10 on a finer k-mesh": 2.15, "r²SCAN+rVV10 in VASP": 2.16}, "agreement": "The slab's 3 methods with dispersion span 0.14 eV, or 7% of r²SCAN+rVV10's value.", "zero_point_term_to_add_eV": {"r²SCAN+rVV10": -0.03}}, {"quantity": "largest rise", "definition": "Each method's own largest rise from one state to a later one, between the reactants and the products, among the states that it calculated. In r²SCAN+rVV10 it's from the adsorbed complex to the saddle.", "eV": {"r²SCAN+rVV10": 0.24, "HSE06-D3(BJ)": 0.29, "rev-vdW-DF2": 0.31, "RPBE": 0.31, "r²SCAN+rVV10 on a finer k-mesh": 0.24, "r²SCAN+rVV10 in VASP": 0.24}, "agreement": "The slab's 3 methods with dispersion span 0.07 eV, or 29% of r²SCAN+rVV10's value.", "zero_point_term_to_add_eV": {"r²SCAN+rVV10": 0.0}}, {"quantity": "adsorption energy", "definition": "The energy of the adsorbed complex less that of the reactants apart. It's negative where the gas binds, before it reacts. Only places near the reacting sites were searched.", "eV": {"r²SCAN+rVV10": -0.51, "HSE06-D3(BJ)": -0.69, "rev-vdW-DF2": -0.5, "RPBE": 0.25, "r²SCAN+rVV10 on a finer k-mesh": -0.51, "r²SCAN+rVV10 in VASP": -0.53}, "agreement": "The slab's 3 methods with dispersion agree on the sign, and span 0.19 eV, or 37% of r²SCAN+rVV10's value. RPBE, without dispersion, has the opposite sign to r²SCAN+rVV10.", "zero_point_term_to_add_eV": {"r²SCAN+rVV10": -0.01}}, {"quantity": "reaction energy", "definition": "The energy of the path's end less that of the reactants apart. It's negative where the step releases energy. The product is the minimum in which this path ends, and may not be the lowest.", "eV": {"r²SCAN+rVV10": -2.42, "HSE06-D3(BJ)": -2.52, "rev-vdW-DF2": -2.21, "RPBE": -1.69, "r²SCAN+rVV10 on a finer k-mesh": -2.42, "r²SCAN+rVV10 in VASP": -2.44}, "agreement": "The slab's 3 methods with dispersion agree on the sign, and span 0.31 eV, or 13% of r²SCAN+rVV10's value. RPBE, without dispersion, has the same sign as r²SCAN+rVV10.", "zero_point_term_to_add_eV": {"r²SCAN+rVV10": 0.02}}, {"quantity": "reaction energy to the lowest product found", "definition": "The same equation's energy, to the lowest product of a separate search over sites and conformers, which a learned potential proposed and DFT relaxed. No path to that product was calculated. This case's series take this value. Its route or site, before it relaxed: SiHCl₂ goes to a surface Si atom and H to the other. In it Si11 is bonded to H148, Si27, Si23 and Si12; Si12 is bonded to Si145, Si24, Si28 and Si11; Si145 is bonded to H149, Cl147, Cl146 and Si12; H148 is bonded to Si11. It's the lower of the two in r²SCAN+rVV10, but in RPBE the product of the plain reaction energy lies lower.", "eV": {"r²SCAN+rVV10": -2.5, "HSE06-D3(BJ)": -2.62, "rev-vdW-DF2": -2.3, "RPBE": -1.66, "r²SCAN+rVV10 on a finer k-mesh": -2.5, "r²SCAN+rVV10 in VASP": -2.53}, "agreement": "The slab's 3 methods with dispersion agree on the sign, and span 0.32 eV, or 13% of r²SCAN+rVV10's value. RPBE, without dispersion, has the same sign as r²SCAN+rVV10."}], "rate_constants": {"about": "log₁₀ of rates in s⁻¹ over one saddle at one site, by harmonic transition-state theory. Each takes its method's energies, and r²SCAN+rVV10's quantum vibrations of the atoms that the zero-point terms cover, with those under 50 cm⁻¹ raised to that. The spread is that of the methods with dispersion. It isn't the whole error, since tunnelling, other paths, anharmonic motion and the other atoms' entropy are left out. None is given where a barrier is too low for the theory, or from a molecule that the method binds by under 3kT. They haven't been checked against measurements, and aren't rates of growth or etching.", "tables": [{"of": "From the gas over the saddle. It's for a free site and an ideal gas at 1 Torr, and holds while adsorbed molecules mostly desorb again. None is given where they would mostly fill the site.", "rates": [{"celsius": 400, "log10_per_second": {"r²SCAN+rVV10": 2.8, "HSE06-D3(BJ)": 3.7, "rev-vdW-DF2": 2.2, "RPBE": -1.6}, "spread_in_decades": 1.5}, {"celsius": 600, "log10_per_second": {"r²SCAN+rVV10": 2.5, "HSE06-D3(BJ)": 3.2, "rev-vdW-DF2": 2.0, "RPBE": -0.9}, "spread_in_decades": 1.2}, {"celsius": 800, "log10_per_second": {"r²SCAN+rVV10": 2.3, "HSE06-D3(BJ)": 2.9, "rev-vdW-DF2": 2.0, "RPBE": -0.4}, "spread_in_decades": 0.9}, {"celsius": 1000, "log10_per_second": {"r²SCAN+rVV10": 2.3, "HSE06-D3(BJ)": 2.8, "rev-vdW-DF2": 2.0, "RPBE": 0.0}, "spread_in_decades": 0.8}]}, {"of": "From the adsorbed complex over the saddle. The molecule can desorb instead, so this doesn't rank gases by how readily they react.", "rates": [{"celsius": 400, "log10_per_second": {"r²SCAN+rVV10": 10.1, "HSE06-D3(BJ)": 9.7, "rev-vdW-DF2": 9.5, "RPBE": null}, "spread_in_decades": 0.6}, {"celsius": 600, "log10_per_second": {"r²SCAN+rVV10": 10.5, "HSE06-D3(BJ)": 10.2, "rev-vdW-DF2": 10.1, "RPBE": null}, "spread_in_decades": 0.4}, {"celsius": 800, "log10_per_second": {"r²SCAN+rVV10": 10.7, "HSE06-D3(BJ)": 10.5, "rev-vdW-DF2": 10.4, "RPBE": null}, "spread_in_decades": 0.3}, {"celsius": 1000, "log10_per_second": {"r²SCAN+rVV10": 10.9, "HSE06-D3(BJ)": 10.7, "rev-vdW-DF2": 10.6, "RPBE": null}, "spread_in_decades": 0.3}]}, {"of": "Backwards from the path's end over the saddle.", "rates": [{"celsius": 400, "log10_per_second": {"r²SCAN+rVV10": -3.0, "HSE06-D3(BJ)": -2.8, "rev-vdW-DF2": -2.0, "RPBE": -1.9}, "spread_in_decades": 1.0}, {"celsius": 600, "log10_per_second": {"r²SCAN+rVV10": 0.7, "HSE06-D3(BJ)": 0.8, "rev-vdW-DF2": 1.4, "RPBE": 1.5}, "spread_in_decades": 0.7}, {"celsius": 800, "log10_per_second": {"r²SCAN+rVV10": 3.0, "HSE06-D3(BJ)": 3.1, "rev-vdW-DF2": 3.6, "RPBE": 3.7}, "spread_in_decades": 0.6}, {"celsius": 1000, "log10_per_second": {"r²SCAN+rVV10": 4.6, "HSE06-D3(BJ)": 4.6, "rev-vdW-DF2": 5.1, "RPBE": 5.1}, "spread_in_decades": 0.5}]}]}, "notes": ["HSE06-D3(BJ)'s values are less sure, since the program warned of the surface before the step, the saddle, the path's end and the adsorbed complex (dispersion reference change)."], "states": {"about": "All of these are r²SCAN+rVV10's, unless a key names another method. An atom's number is its place in the cell, and a bonded neighbour is any atom within about 1.3 times the sum of the covalent radii, which at a saddle can be a mere contact. Energies count from the surface before the step, with any arriving gas far away. An imaginary wavenumber is from DFT's curvature along a direction that the optimiser's model gave, so its size is a lower limit. Stiff vibrations are the harmonic ones above 1300 cm⁻¹, of the atoms around the reacting bonds alone. Bader's charges are left out where their basins were doubtful, and on a slab with covalent bonds between like atoms, where their signs can mislead. Löwdin's are on another scale, and are too positive by the electrons that their orbitals miss, as their mean shows. A slab's gap and edges are those of the whole thin slab at its k-points, surface states and underside included, so they aren't the material's own. Those points omit Γ, so they can overstate even the slab's gap, and serve only to compare states. Where a molecule has no bound empty level, its LUMO is a state of its box. The dipole is the whole cell's, and is positive where its positive end is on top.", "in_order": [{"state": "the surface before the step", "is": "a minimum", "bonded_neighbours_Å": {"Si11": "Si12 2.33, Si27 2.35, Si23 2.35", "Si12": "Si11 2.33, Si24 2.39, Si28 2.39"}, "loewdin_charges_e": {"Si11": 0.23, "Si12": -0.12, "mean of all atoms": 0.04}, "gap_eV": {"r²SCAN+rVV10": 0.42, "HSE06-D3(BJ)": 0.79}, "band_edges_from_the_vacuum_eV": {"r²SCAN+rVV10": {"highest_filled": -5.27, "lowest_empty": -4.85}, "HSE06-D3(BJ)": {"highest_filled": -5.43, "lowest_empty": -4.64}}, "dipole_e_Å": -0.34}, {"state": "the arriving gas", "is": "a molecule of SiH₂Cl₂", "lengths_Å": {"Si145–H148": 1.47}, "stiff_vibrations_per_cm": [2268, 2280], "bonded_neighbours_Å": {"Si145": "H148 1.47, H149 1.47, Cl146 2.04, Cl147 2.04", "H148": "Si145 1.47"}, "loewdin_charges_e": {"Si145": 0.97, "H148": -0.08, "mean of all atoms": 0.07}, "homo_lumo_gap_eV": {"r²SCAN+rVV10": 7.38, "HSE06-D3(BJ)": 8.03}}, {"state": "the adsorbed complex", "is": "a minimum off the path, the lowest that was found with the gas whole, which may lie at another site", "energy_eV": -0.51, "lengths_Å": {"Si145–H148": 1.52, "H148–Si12": 1.98, "Si145–Si12": 3.4}, "stiff_vibrations_per_cm": [1921, 2279], "bonded_neighbours_Å": {"Si12": "Si24 2.36, Si28 2.36, Si11 2.38", "Si145": "H149 1.47, H148 1.52, Cl147 2.03, Cl146 2.03", "H148": "Si145 1.52"}, "loewdin_charges_e": {"Si12": 0.23, "Si145": 1.0, "H148": -0.12, "mean of all atoms": 0.04}, "gap_eV": {"r²SCAN+rVV10": 0.51, "HSE06-D3(BJ)": 0.88}, "dipole_e_Å": -0.01}, {"state": "the path's start", "is": "a minimum", "energy_eV": -0.4, "lengths_Å": {"Si145–Si12": 3.71, "H148–Si11": 1.8, "Si145–H148": 1.54}}, {"state": "the saddle", "is": "a saddle", "energy_eV": -0.27, "lengths_Å": {"Si145–Si12": 2.88, "H148–Si11": 1.67, "Si145–H148": 1.62}, "angles_deg": {"H148–Si145–Si12": 80, "Si145–H148–Si11": 119}, "imaginary_wavenumber_per_cm": 84, "stiff_vibrations_per_cm": [1598, 2272], "bonded_neighbours_Å": {"Si11": "H148 1.67, Si23 2.37, Si27 2.37, Si12 2.39, Si145 2.82", "Si12": "Si11 2.39, Si28 2.39, Si24 2.39, Si145 2.88", "Si145": "H149 1.47, H148 1.62, Cl146 2.03, Cl147 2.07, Si11 2.82, Si12 2.88", "H148": "Si145 1.62, Si11 1.67"}, "loewdin_charges_e": {"Si11": 0.23, "Si12": -0.17, "Si145": 0.95, "H148": -0.06, "mean of all atoms": 0.04}, "gap_eV": {"r²SCAN+rVV10": 0.47, "HSE06-D3(BJ)": 0.84}, "dipole_e_Å": -0.34}, {"state": "the path's end", "is": "a minimum", "energy_eV": -2.42, "lengths_Å": {"Si145–Si12": 2.32, "H148–Si11": 1.49, "Si145–H148": 3.86}, "stiff_vibrations_per_cm": [2164, 2208], "bonded_neighbours_Å": {"Si11": "H148 1.49, Si23 2.38, Si27 2.38, Si12 2.41", "Si12": "Si145 2.32, Si24 2.37, Si28 2.37, Si11 2.41", "Si145": "H149 1.48, Cl146 2.05, Cl147 2.05, Si12 2.32", "H148": "Si11 1.49"}, "loewdin_charges_e": {"Si11": 0.16, "Si12": 0.0, "Si145": 0.81, "H148": -0.03, "mean of all atoms": 0.04}, "gap_eV": {"r²SCAN+rVV10": 0.48, "HSE06-D3(BJ)": 0.85}, "dipole_e_Å": -0.44}]}, "structures": {"about": "Positions in Å of the reacting groups and the atoms that hold them, with the vacuum along +z. The slab is periodic in its plane, so two bonded atoms may be printed a cell apart. The minima and saddles are r²SCAN+rVV10's.", "the path's start": "Si11 8.76 7.81 14.53; Si12 11.06 7.80 15.18; Si23 7.94 5.76 13.68; Si24 11.58 5.97 13.72; Si27 7.93 9.86 13.70; Si28 11.58 9.64 13.72; Si145 8.23 7.32 17.54; Cl146 8.87 8.96 18.52; Cl147 6.44 6.66 18.23; H148 7.89 7.80 16.12; H149 9.23 6.24 17.52", "the saddle": "Si11 8.70 7.80 14.57; Si12 11.03 7.80 15.07; Si23 7.93 5.74 13.68; Si24 11.59 5.93 13.70; Si27 7.93 9.87 13.70; Si28 11.59 9.68 13.71; Si145 9.26 7.54 17.32; Cl146 9.98 9.31 18.01; Cl147 7.67 7.12 18.59; H148 8.17 7.78 16.15; H149 10.04 6.30 17.39", "the path's end": "Si11 8.50 7.80 14.88; Si12 10.90 7.80 14.84; Si23 7.94 5.80 13.71; Si24 11.59 5.88 13.65; Si27 7.93 9.80 13.71; Si28 11.59 9.73 13.65; Si145 11.84 7.80 16.97; Cl146 11.18 9.44 18.00; Cl147 11.28 6.08 17.95; H148 8.05 7.80 16.30; H149 13.32 7.84 16.97"}, "notes_on_the_results": {"doubts": ["The program warned of the lowest product in HSE06-D3(BJ) (dispersion reference change)."]}, "run_times": ["relaxations with the learned potential PET-MAD and D3(BJ) (144 atoms): 79 s on 8 vCPUs (AMD EPYC).", "r²SCAN+rVV10 relaxation in our DFT code, with the learned potential PET-MAD choosing the steps, 13 runs (144 to 149 atoms): 70 to 241 s each on 16 vCPUs (AMD EPYC, Intel Xeon).", "r²SCAN+rVV10 single point in our DFT code, with a search for lower electronic states, 16 runs (144 to 149 atoms): 161 to 372 s each on 16 vCPUs (AMD EPYC, AMD EPYC 9755, Intel Xeon 6975P-C).", "search for the step's paths with the learned potential PET-MAD and D3(BJ), 2 runs (149 to 163 atoms): 3,237 to 3,306 s each on 16 vCPUs (AMD EPYC).", "r²SCAN+rVV10 relaxation of a molecule in our DFT code, with the learned potential PET-MAD choosing the steps (5 atoms): 17 s on 8 vCPUs (AMD EPYC).", "r²SCAN+rVV10 single point of a molecule in our DFT code, with a search for lower electronic states, 2 runs (5 atoms): 21 to 22 s each on 8 vCPUs (AMD EPYC).", "r²SCAN+rVV10 search for saddles and their ends in our DFT code, with the learned potential PET-MAD choosing the steps (149 atoms): 1,490 s on 16 vCPUs (AMD EPYC).", "search for the lowest product with the learned potential PET-MAD and D3(BJ) (149 atoms): 359 s on 16 vCPUs (AMD EPYC).", "rev-vdW-DF2 single point in our DFT code, with a search for lower electronic states, 2 runs (144 to 149 atoms): 66 to 112 s each on 16 vCPUs (AMD EPYC).", "RPBE single point in our DFT code, with a search for lower electronic states, 2 runs (144 to 149 atoms): 58 to 71 s each on 16 vCPUs (AMD EPYC).", "HSE06-D3(BJ) single point in our DFT code, with a search for lower electronic states (149 atoms): 23 s on one H100.", "r²SCAN+rVV10 single point in our DFT code, with a search for lower electronic states, 2 runs (144 to 149 atoms): 263 to 380 s each on 32 vCPUs (AMD EPYC, Intel Xeon 6975P-C).", "rev-vdW-DF2 single point of a molecule in our DFT code, with a search for lower electronic states (5 atoms): 11 s on 8 vCPUs (AMD EPYC).", "RPBE single point of a molecule in our DFT code, with a search for lower electronic states (5 atoms): 7 s on 8 vCPUs (AMD EPYC).", "HSE06-D3(BJ) single point of a molecule in our DFT code, with a search for lower electronic states (5 atoms): 16 s on 8 vCPUs (AMD EPYC).", "HSE06-D3(BJ) single point in our DFT code, with a search for lower electronic states (144 atoms): 27 s on one H200.", "rev-vdW-DF2 single points on 3 structures in our DFT code, with a search for lower electronic states (149 atoms): 311 s on 16 vCPUs (AMD EPYC).", "RPBE single points on 3 structures in our DFT code, with a search for lower electronic states (149 atoms): 363 s on 16 vCPUs (Intel Xeon).", "HSE06-D3(BJ) single points on 3 structures in our DFT code, with a search for lower electronic states (149 atoms): 70 s on one H100.", "r²SCAN+rVV10 single points on 3 structures in our DFT code, with a search for lower electronic states (149 atoms): 891 s on 32 vCPUs (AMD EPYC).", "r²SCAN+rVV10 force constants by finite differences in our DFT code, 4 runs (144 to 149 atoms): 486 to 1,274 s each on 16 vCPUs (AMD EPYC, Intel Xeon).", "r²SCAN+rVV10 force constants by finite differences in our DFT code (5 atoms): 58 s on 8 vCPUs (AMD EPYC)."]}